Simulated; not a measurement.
{"formula": "Y6Ni2In", "space_group": "Immm", "property": "relaxed structure and formation energy", "method": {"name": "r²SCAN", "program": "dft", "known_error": "On alloys and other crystals with few anions or none in our tests, it missed measured formation enthalpies by 0.05 eV per atom and volumes by 1.5% on average. Its competing phases and elements may have used any of our builds. Put on one zero, their energies agreed within 0.13 meV per atom in nine of ten, but about one magnetic run in fifty ended in another state."}, "notes": ["A learned potential took the relaxation's first steps, and DFT finished it. No distortion of lower symmetry was looked for, except any that an order of spins or orbitals brings, so the crystal may be unstable against one.", "The hull is built from a list of measured and predicted phases of these elements, in the same method. Most of those were relaxed by a learned potential and then loosely by DFT, which in a few left the potential's cell as it was.", "In our tests the cohesive energies of 22 transition metals missed by 0.4 eV per atom on average, and a compound carries its elements' errors in proportion.", "The states at the Fermi level are averaged over about 0.1 eV.", "A label such as Y1 counts that element's sites, in the structure's order.", "The formation energy is relative to hcp Y (ferromagnetic in r²SCAN, unlike the real metal; the moments lower that metal by about 40 meV per Y atom), ferromagnetic fcc Ni and tetragonal In.", "Our list of phases has no other structure of this formula, so none was compared."], "structure": {"cell": {"a": 9.42, "b": 9.781, "c": 10.057}, "sites": [["Y", "8l", 0, 0.2951, 0.2306], ["Y", "8m", 0.1935, 0, 0.1742], ["Y", "8n", 0.2922, 0.318, 0], ["Ni", "4g", 0, 0.1439, 0], ["Ni", "4i", 0, 0, 0.378], ["In", "2b", 0, 0.5, 0.5], ["In", "2d", 0.5, 0, 0.5]], "relaxed_in": "r²SCAN", "before_relaxation": {"source": "a calculated one from the Alexandria database", "space_group": "Immm", "cell": {"a": 9.414, "b": 9.766, "c": 10.127}, "sites": [["Y", "8l", 0, 0.2964, 0.2336], ["Y", "8m", 0.1935, 0, 0.1756], ["Y", "8n", 0.29, 0.3168, 0], ["Ni", "4g", 0, 0.146, 0], ["Ni", "4i", 0, 0, 0.3791], ["In", "2b", 0, 0.5, 0.5], ["In", "2d", 0.5, 0, 0.5]]}}, "values": {"formation_energy_eV_per_atom": -0.354, "energy_above_hull_meV_per_atom": 7, "cohesive_energy_eV_per_atom": 4.4, "band_gap_eV": 0.0, "states_at_fermi_level_per_eV_per_atom": 0.83, "unenhanced_sommerfeld_coefficient_mJ_per_K2_per_mol_of_atoms": 1.95, "density_g_per_cm3": 5.49, "volume_Å3_per_atom": 25.74, "magnetic_order": "none", "dimensions_of_bonding": 3, "is_polar": false, "nearest_neighbours_Å": {"Ni–Ni": 2.45, "Y–Ni": 2.74, "Y–In": 3.06}, "neighbours": {"Y1": "2 Ni at 2.75 and 3.25 Å, 2 In at 3.06 and 3.37 Å and 8 Y at 3.46 to 3.64 Å", "Y2": "3 Ni (1 at 2.74 and 2 at 2.89 Å), 1 In at 3.38 Å and 10 Y at 3.46 to 3.73 Å", "Y3": "3 Ni (2 at 2.92 and 1 at 3.24 Å), 2 In at 3.28 and 3.67 Å and 9 Y at 3.52 to 3.73 Å", "Ni1": "8 Y (2 at 2.75, 4 at 2.89 and 2 at 3.24 Å), 1 Ni at 2.82 Å and 1 In at 3.48 Å", "Ni2": "1 Ni at 2.45 Å and 8 Y (2 at 2.74, 4 at 2.92 and 2 at 3.25 Å)", "In1": "12 Y (4 at 3.37, 4 at 3.38 and 4 at 3.67 Å) [icosahedron]", "In2": "8 Y (4 at 3.06 and 4 at 3.28 Å) and 2 Ni at 3.48 Å"}, "lowest_mixture_of_other_formulas": [{"formula": "Y12Ni5In", "space_group": "Immm", "share_of_atoms": 0.714, "formation_energy_eV_per_atom": -0.321, "structure_is_from": "Alexandria"}, {"formula": "Y8NiIn3", "space_group": "P6_3mc", "share_of_atoms": 0.286, "formation_energy_eV_per_atom": -0.46, "structure_is_by_analogy": true}], "energy_above_that_mixture_meV_per_atom": 7}, "notes_on_the_results": {"notes": ["The relaxed crystal is itself among the listed phases, one from Alexandria.", "No lower state came from starting with parallel or opposed spins. The relaxation ended with a net 0.07 μB in its cell of 18 atoms, which counts as only a trace, so the final run had no spin."]}, "run_times": {"relaxation_and_ground_state": ["The learned potential PET-OMat, first guess at the structure, which DFT may not use (18 atoms): 9 s on 4 vCPUs (AMD EPYC).", "r²SCAN single point, 2 runs (18 atoms): 14 s (72 k-points, light settings) and 38 s (3×3×3 k-mesh, spin-polarised) on 4 vCPUs.", "r²SCAN single point, 12 runs (18 atoms): from 15 s to 51 s (both of those: 72 k-points, spin-polarised, light settings) on 16 vCPUs, summing to 4.9 min.", "r²SCAN relaxation, 2 runs (18 atoms, 96 k-points, spin-polarised, 6 steps): 82 to 87 s each on 16 vCPUs (AMD EPYC).", "r²SCAN single point with band energies (18 atoms, 96 k-points, bands at 107 k-points): 29 s on 16 vCPUs (AMD EPYC).", "Together these used 2.2 vCPU-hours."]}}